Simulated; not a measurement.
{"formula": "BaPdIn6", "space_group": "P4/mmm", "property": "electron–phonon coupling and superconductivity", "method": {"name": "Harmonic phonons and their coupling to the electrons by linear response in r²SCAN, without spin–orbit coupling, and then the isotropic Eliashberg equations, with an assumed μ* of 0.13, the conventional value (arXiv:cond-mat/9604124), which we take at the phonons' root mean square energy", "program": "dft", "known_error": "In our tests on 39 superconductors it gave 0.3 to 5.5 times the measured transition temperature, and typically 1.3 times, on 20 its λ was typically 1.5 times the value inferred from experiment, and a few metals that hardly superconduct, or don't, got transitions of up to 12 K."}, "notes": ["The mesh of phonons stands for a supercell 13 Å wide. The electrons' smearing of 0.4 eV, with which the phonons were calculated, can hide a weak charge-density wave. For the sums over the Fermi surface, the phonons and their coupling were interpolated onto a much denser mesh.", "The anisotropic transition temperature is from equations that let the gap vary over the Fermi surface, and follow the density of states away from the Fermi level.", "With an eighth of the points on the mesh for the Fermi surface, λ comes out within 1%. The full mesh's density of states is within 3% of the converged one. The phonons' own mesh wasn't refined. At q = (0, 0, 0.5), q = (0.5, 0, 0.5) and q = (0.5, 0.5, 0.5) in the reciprocal axes of the cell that is given, where a distortion would double the primitive cell, the phonons are merely interpolated, so an instability there could be missed.", "A transition temperature of zero means that none was found down to 0.1 K."], "values": {"electron_phonon_coupling_lambda": 0.38, "lambda_by_the_element_that_moves": {"Ba": 0.05, "Pd": 0.04, "In": 0.28}, "three_lowest_branches_share_of_lambda_percent": 22, "most_strongly_coupled_share_of_the_zone_that_gives_half_of_lambda_percent": 37, "superconducting_temperature_K": 0.0, "superconducting_temperature_at_other_mu_star_K": {"0.10": 0.26, "0.16": 0}, "superconducting_temperature_anisotropic_K": 0.1, "sommerfeld_coefficient_with_phonon_enhancement_mJ_per_K2_per_mol_of_formula_units": 7.9, "states_of_both_spins_at_fermi_level_per_eV_per_atom": 0.31, "plasma_energy_eV": 5.1, "root_mean_square_fermi_speed_1e6_m_per_s": 0.93, "coupling_weighted_logarithmic_mean_phonon_energy_meV": 8.7, "coupling_weighted_root_mean_square_phonon_energy_meV": 11, "lambda_times_mean_square_phonon_energy_meV2": 45, "phonon_energy_below_which_half_of_lambda_lies_meV": 9.1, "highest_phonon_energy_meV": 23}, "structure": {"cell": {"a": 4.828, "c": 9.125}, "sites": [["Ba", "1a", 0, 0, 0], ["Pd", "1b", 0, 0, 0.5], ["In", "2h", 0.5, 0.5, 0.1533], ["In", "4i", 0, 0.5, 0.3381]], "relaxed_in": "r²SCAN", "starting_structure": "a calculated one from the Open Quantum Materials Database"}, "ground_state": {"method": "r²SCAN", "program": "dft", "energy_above_hull_meV_per_atom": 12, "magnetic_order": "none"}, "run_times": {"this_property": ["r²SCAN single point, 2 runs (8 atoms): 8 s (75 k-points) and 23 s (400 k-points) on 4 vCPUs (Intel Xeon).", "r²SCAN relaxation (8 atoms, 192 k-points, 4 steps): 22 s on 4 vCPUs (Intel Xeon).", "r²SCAN DFPT electron–phonon coupling with its ground state, Boltzmann resistivity and Eliashberg equations (8 atoms, 216 k-points, 8-point q-mesh, 1,728-point fine k- and q-mesh): 29 min on 60 vCPUs (Intel Xeon).", "Together these used 29 vCPU-hours."]}}